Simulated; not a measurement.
{"formula": "Sr2InSbO6", "space_group": "P2_1/c", "property": "electronic permittivity and Born charges", "method": {"name": "HSE06 perturbation theory, with the ions held, on the structure from r²SCAN", "program": "dft", "known_error": "In our tests of HSE06 on 19 crystals without moments, the electronic permittivity was typically 2% from the measured one, and at worst 35% too low."}, "notes": ["Those differ slightly, which adds to the error of any difference between the runs, and can by itself fail a check.", "The indices and the reflectance, at normal incidence, hold well below the gap and above the vibrations, and the polarisability is by Clausius and Mossotti's relation. A single permittivity is a mean over directions, and the single index and the reflectance follow from the mean electronic permittivity. The principal indices are listed lowest first, and the birefringence is their spread.", "Tensors have x along a and y in the plane of a and b, and a Born tensor is that of the atom at its site's listed position, with a row for each direction of the field. An element's sites are numbered in the structure's order.", "The structure's stability wasn't tested in HSE06.", "The values leave out spin–orbit coupling.", "The remaining notes are on the crystal's structure and ground state.", "The gap in r²SCAN is typically 20 to 30% too narrow, by our tests."], "caution": "Some of these results are doubtful; see the notes after them.", "structure": {"cell": {"a": 5.736, "b": 5.754, "c": 9.925, "beta": 125.2}, "sites": [["Sr", "4e", 0.2563, 0.0298, 0.75], ["In", "2a", 0, 0, 0], ["Sb", "2d", 0.5, 0, 0.5], ["O", "4e", 0.1901, 0.016, 0.2604], ["O", "4e", 0.2628, 0.7064, 0.0362], ["O", "4e", 0.3338, 0.2258, 0.038]], "relaxed_in": "r²SCAN", "starting_structure": "a calculated one from the Materials Project"}, "values": {"electronic_permittivity": 3.77, "refractive_index": 1.94, "principal_refractive_indices": [1.938, 1.938, 1.945], "birefringence": 0.007, "reflectance_below_the_gap": 0.102, "electronic_polarisability_Å3_per_formula_unit": 15.3, "electronic_permittivity_tensor": [[3.78, 0, 0], [0, 3.76, 0], [0, 0, 3.76]], "born_charges_e": [{"site": "Sr", "mean": 2.51, "tensor": [[2.55, -0.11, -0.02], [-0.13, 2.49, 0.01], [0.01, 0.02, 2.48]]}, {"site": "In", "mean": 3.65, "tensor": [[3.65, -0.15, 0.26], [0.13, 3.64, 0.03], [-0.2, 0.06, 3.65]]}, {"site": "Sb", "mean": 4.78, "tensor": [[4.78, -0.21, -0.35], [0.17, 4.78, -0.04], [0.27, -0.08, 4.79]]}, {"site": "O1", "mean": -2.24, "tensor": [[-1.9, -0.03, -0.09], [-0.07, -1.75, 0.04], [-0.14, 0.04, -3.07]]}, {"site": "O2", "mean": -2.24, "tensor": [[-2.51, 0.6, 0.06], [0.65, -2.4, -0.02], [0.04, 0, -1.81]]}, {"site": "O3", "mean": -2.24, "tensor": [[-2.36, -0.62, 0.09], [-0.62, -2.55, 0.12], [0.05, 0.1, -1.82]]}]}, "ground_state": {"method": "r²SCAN", "program": "dft", "energy_above_hull_meV_per_atom": 0, "magnetic_order": "none"}, "notes_on_the_results": {"notes": ["The field's k-mesh was a little too coarse. So HSE06's response is corrected by two thirds of the change that r²SCAN shows from that mesh to a converged one, since HSE06's electronic permittivity changed by about that share in our tests. Uncorrected, the mean electronic permittivity is 3.75.", "The remaining notes are on the crystal's structure and ground state.", "Learned potentials relaxed some other structures of this formula and put them higher, and DFT didn't calculate them, so one may still be lower."]}, "run_times": {"this_property": ["HSE06 single point (20 atoms, 18 k-points): 20 s on 16 vCPUs (AMD EPYC).", "HSE06 DFPT permittivity and Born charges with their ground state (20 atoms, 18 k-points): 12 min on 16 vCPUs (AMD EPYC).", "r²SCAN DFPT permittivity and Born charges with their ground state (20 atoms, 18 k-points): 54 s on 16 vCPUs (AMD EPYC).", "r²SCAN DFPT permittivity and Born charges with their ground state (20 atoms, 60 k-points, further k-points of its own for the field's response): 39 s on 16 vCPUs (AMD EPYC).", "Together these used 3.7 vCPU-hours."]}}